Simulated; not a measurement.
{"material": "amorphous Hf₅₅Y₃₆Al₉ oxide", "nominal_atomic_percent": {"Al": 3.24, "Hf": 19.82, "O": 63.96, "Y": 12.97}, "how_its_cells_were_made": "The learned potential PET-MAD-S 1.6 cooled 6 melts of about 99 atoms (starting temperature 4300 to 4500 K) at 95 to 99 K/ps, with its pressure corrected to DFT's, to 45% of their starting temperature, and then to 300 K in a few ps. VASP, in r²SCAN+rVV10 without spin, then relaxed each glass's atoms and volume at 0 K. Springs kept the hot anions from pairing. So fast a quench leaves more disorder than a real glass has, and the composition may really crystallise or unmix.", "cell": "Number 4 of 6. One cell's values scatter about the glass's.", "atoms_in_the_cell": {"Al": 4, "Hf": 19, "O": 62, "Y": 12}, "structure": {"method": "A learned potential's quench, last relaxed in r²SCAN+rVV10 by our DFT code.", "cubic_cell_side_angstrom": 10.789, "positions_angstrom": {"Al": [[0.41, 4.58, 2.32], [1.54, 9.98, 2.14], [8.92, 10.35, 8.86], [3.66, 7.77, 8.57]], "Hf": [[9.71, 7.5, 8.93], [7.38, 1.85, 10.06], [10.46, 2.6, 8.08], [5.41, 7.34, 5.86], [8.22, 9.9, 3.83], [0.07, 3.26, 4.95], [8.47, 5.6, 6.66], [4.86, 4.68, 8.24], [5.32, 4.34, 4.82], [5.32, 10.49, 4.61], [5.43, 7.49, 2.58], [9.41, 9.25, 0.89], [6.82, 1.77, 2.45], [0.1, 0.31, 5.95], [2.51, 5.41, 4.19], [4.36, 1.76, 9.94], [2.6, 8.98, 5.33], [4.44, 9.32, 0.24], [1.83, 3.64, 10.32]], "O": [[3.41, 3.3, 8.85], [6.15, 8.56, 0.95], [9.65, 9.68, 5.22], [7.97, 8.84, 8.66], [8.75, 0.25, 10.53], [6.24, 6.38, 4.27], [3.34, 6.09, 8.28], [3.78, 7.69, 1.4], [4.02, 5.72, 5.61], [1.74, 7.06, 5.3], [8.92, 7.51, 0.16], [3.93, 8.45, 6.96], [8.15, 2.6, 1.08], [9.17, 8.46, 2.78], [4.17, 5.46, 3.03], [0.93, 6.22, 2.76], [2.76, 5.16, 0.39], [0.69, 6.74, 9.41], [9.84, 4.01, 3.33], [0.68, 1.78, 9.87], [8.37, 6.02, 8.68], [1.32, 1.68, 7.12], [5.77, 2.32, 0.69], [10.17, 0.39, 7.9], [6.44, 9.06, 5.97], [1.65, 3.73, 3.2], [5.9, 2.62, 8.88], [0.89, 0.8, 2.04], [8.73, 2.85, 9.02], [8.89, 6.35, 4.81], [10.34, 9.36, 9.62], [3.83, 3.05, 4.48], [5.2, 3.42, 6.62], [10.0, 4.29, 6.7], [7.56, 0.62, 8.23], [1.36, 9.32, 3.78], [5.2, 8.18, 9.31], [6.53, 6.02, 1.62], [5.58, 0.08, 10.18], [10.12, 7.06, 6.97], [3.33, 0.11, 4.96], [1.59, 4.35, 5.69], [8.58, 0.23, 2.25], [2.73, 8.71, 9.77], [7.19, 0.88, 4.45], [6.34, 3.59, 3.1], [5.06, 0.9, 2.96], [6.45, 9.18, 3.38], [3.49, 0.53, 8.61], [9.56, 1.96, 6.01], [7.43, 4.14, 5.47], [1.38, 9.69, 6.77], [0.57, 8.91, 1.18], [0.86, 4.1, 8.65], [0.21, 3.9, 0.77], [5.57, 5.17, 9.99], [3.14, 10.33, 1.46], [0.94, 1.53, 4.56], [5.42, 0.71, 6.42], [4.3, 8.39, 4.32], [3.17, 2.51, 0.68], [6.24, 6.01, 7.14]], "Y": [[7.19, 2.08, 6.56], [1.19, 5.81, 7.36], [4.82, 4.45, 1.16], [5.98, 9.92, 8.01], [1.79, 7.11, 0.51], [6.88, 6.94, 10.24], [10.16, 1.8, 0.92], [10.53, 7.7, 4.45], [7.92, 5.21, 3.25], [3.46, 1.89, 6.56], [2.82, 1.7, 2.96], [1.41, 10.58, 8.87]]}}, "density": {"method": "The volume that VASP's r²SCAN+rVV10 gave after the learned potential's quench.", "known_error": "It was 4% from the measured density (root mean square) in 45 oxide glasses and dense films.", "g_per_cm3": 7.35}, "thermal_conductivity": {"method": "Calculated by the harmonic theory of Allen and Feldman, in r²SCAN+rVV10 without spin, by our plane-wave PAW DFT code. That relaxed the cell's atoms again at its volume, to 0.003 eV/Å, and found its force constants by perturbation theory, at 500 eV and Γ. They were interpolated to 4×4×4 wavevectors, with the long-ranged forces of the Born charges. A mode's diffusivity sums its couplings to the others by the heat flux, and we gave that sum's delta function a Gaussian's standard deviation of 1.2 meV, which is four spacings of the lower half of the modes. The modes have Bose–Einstein statistics, and the structure is frozen at every temperature. Anharmonicity, the long free paths of sound waves, any electrons' heat and a film's interfaces are left out.", "known_error": "It usually reads low, and it failed its check on films. For about 55 bulk oxide glasses at room temperature, it gave a median 0.8 of the measured value, and 0.65 to 1.1 for eight in ten. About a quarter of those were measured as diffusivities, which we multiplied by our own heat capacities. For 19 oxide and nitride films the median was 0.8 too, but that range was 0.5 to 1.6, and it predicted the changes between one laboratory's films no better than assuming none. In–Zn and In–Ga–Zn oxides read 0.45 to 0.75, and no oxide of Hf or Zr could be checked. Other temperatures are nearly unchecked, and the cold values can be much lower still, as Si₃N₄'s was at 100 K.", "at_300_k_w_per_m_k": 0.805, "along_x_y_and_z_at_300_k_w_per_m_k": [0.84, 0.758, 0.818], "by_temperature_w_per_m_k": {"100 K": 0.403, "150 K": 0.555, "200 K": 0.668, "250 K": 0.748, "300 K": 0.805, "400 K": 0.876, "500 K": 0.915, "600 K": 0.938}}, "dielectric_response": {"method": "Perturbation theory in r²SCAN+rVV10 by our DFT code, on a shifted 2×2×2 mesh, with the ions' part from the harmonic modes at Γ. One soft mode can dominate that part in a cell.", "known_error": "These weren't themselves checked against measurements. In 356 oxide cells both constants were a median 2% above those of a method in VASP, whose static constant erred by about 25% against measured oxides. That one was 1.6 to 1.8 times too high for five of nine films with much La or Zr, and only 0.4 to 0.6 of the four highest measured constants, those of Nb₂O₅, SrTa₂O₆, LaLuO₃ and a bismuth borate.", "electronic_dielectric_constant": 4.0, "static_dielectric_constant": 18.9, "mean_born_charges_e": {"Al": 2.71, "Hf": 4.69, "O": -2.37, "Y": 3.93}}, "run_times": ["r²SCAN+rVV10 relaxation, perturbation theory with a field and Allen–Feldman sums in our DFT code (97 atoms): 691 s on 16 vCPUs (AMD EPYC)."]}